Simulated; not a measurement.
{"material": "amorphous SiO₂/largely crystalline HfO₂ with an oxide layer of 75% Mg and 25% Ta", "family": "dipole layers between amorphous silica and largely crystalline hafnia", "design": {"dopant": "Mg", "codopant": "Ta", "share": 25}, "added_cations_1e14_per_cm2": {"Mg": 5.44, "Ta": 1.81}, "method": "Learned potentials made this structure. NEP89 quenched the two films, and PET-MAD relaxed them, and then, with every mass set to 25 u, melted the middle of the stack at 5000 K, held it at 3200 K for 4.5 ps, cooled it to 1400 K in 9 ps and then to 100 K, and relaxed it. r²SCAN at 500 eV (PAW, Γ point, dipole correction) then relaxed it for up to 12 steps, towards 0.12 eV/Å. Atoms tagged 0 stayed where the potentials put them, and those tagged 2 moved as one body. The undoped stacks' and crystalline oxides' values were calculated beforehand in the DFT code, with the same PAW files. A threshold shift is the vacuum step of a blank, which is the same stack with a layer of HfO₂, less this stack's.", "check_against_measurements": "This method missed its check: for six elements, differences between mean shifts were 0.32 V off, where 0.25 was allowed and predicting no change gives 0.44. That supports a large change's direction, and not its size. The other quantities are unchecked.", "limits": "There is no silicon channel, gate metal or fixed charge, and the layer was put at the interface by hand. The potentials have no explicit long-range electrostatics. PET-MAD's energies favour large dipoles more than r²SCAN's do, so it probably exaggerates differences between layers. The slab's free faces can set its gap. The melt's height is fixed by an assumed volume for each oxide, which the added thickness mostly repeats.", "note": "This is one small glass. Its step scatters from glass to glass by 0.6 to 1.2 V, depending on the layer, so only the mean of many is a prediction. A state's shares are as the DFT code divides it among the atoms, and another division would give other shares.", "zero_of_the_shifts": "The blank only adds HfO₂ to HfO₂, which should shift nothing, yet its vacuum step lies 0.26 ± 0.05 V from that of the stack with no layer, for an unknown cause. So the zero of these shifts is unsure by about that much, and those from the blank were mostly more negative than the measured ones.", "threshold_shift_of_all_cells_V": {"mean": -0.267, "standard_error": 0.081, "cells": 128, "mean_from_the_stack_with_no_layer": -0.003}, "r2SCAN": {"vacuum_step_hafnia_less_silica_eV": -1.431, "slab_gap_eV": 4.259, "highest_filled_state_shares": {"O": 0.94, "Si": 0.04, "Hf": 0.0, "Ta": 0.0, "Mg": 0.01}, "lowest_empty_state_shares": {"O": 0.35, "Si": 0.01, "Hf": 0.07, "Ta": 0.55, "Mg": 0.02}, "threshold_shift_V": 0.008, "largest_force_left_eV_per_angstrom": 0.114, "dopants": {"Mg": {"effective_coordination_number": 3.87, "oxygen_bond_angstrom": 2.016, "share_of_its_oxygens_on_Si": 0.65, "share_of_its_oxygens_on_Hf": 0.35}, "Ta": {"effective_coordination_number": 5.03, "oxygen_bond_angstrom": 1.932, "share_of_its_oxygens_on_Si": 0.4, "share_of_its_oxygens_on_Hf": 0.4}}, "Si_O_Si_bridges": 40, "oxygens_on_one_Si": 16, "O_O_bonds": 0}, "structure_from_the_learned_potentials": {"cell_angstrom": [10.5, 10.5, 29.0], "elements": "O O Si O O O O O O Si Si O Si Si Si O O O Si O O O Si O O O Si Si O O Si O O O Si O Si O O Si O O O O O Si O Si O Si Si O O Si Si Si O O O O O Si O O O O Si Si O O O O Hf Hf O Hf O O Hf O Hf O O Hf Hf O Hf O Hf O O O O O O Hf O O O O O Hf O Hf O O Hf Hf O O Hf O O O O O O O O O Hf O O O O Hf O O Hf Hf Hf O O Hf O Hf Hf O O O O O Hf O Ta O Mg Mg O O Mg O O O O Ta Mg O O O Mg Mg O", "tags": "1000010001111101010001000001111010010001110111011001110010010001001010101112121211112221212222111111221111212121222121221211221211112222222211221111111111111111111", "positions_angstrom": [[5.274, 3.974, 10.419], [2.27, 1.735, 8.645], [4.449, 5.534, 6.447], [8.019, 7.15, 5.454], [8.524, 3.012, 6.679], [0.631, 4.679, 10.817], [5.318, 6.712, 5.706], [0.569, 9.319, 8.895], [6.514, 10.289, 7.945], [2.859, 0.78, 9.884], [3.058, 7.382, 12.005], [5.747, 8.709, 9.923], [9.633, 2.032, 12.843], [2.53, 0.072, 15.429], [6.81, 8.898, 8.762], [6.357, 3.423, 14.994], [5.598, 1.404, 6.082], [8.324, 9.057, 9.383], [6.651, 0.181, 6.347], [6.735, 7.722, 7.652], [9.37, 0.597, 8.098], [8.099, 5.613, 17.71], [8.494, 4.187, 7.792], [1.124, 5.967, 8.57], [9.398, 8.479, 7.145], [2.342, 7.92, 7.424], [1.857, 1.486, 7.057], [9.716, 3.829, 10.419], [4.299, 1.343, 10.566], [2.702, 6.229, 13.111], [8.656, 6.343, 11.363], [7.057, 4.287, 8.492], [1.154, 10.079, 14.817], [2.818, 5.676, 6.353], [5.484, 4.293, 8.837], [9.748, 2.49, 11.259], [4.62, 2.615, 6.58], [8.17, 0.663, 5.91], [8.886, 5.684, 7.375], [5.915, 8.049, 11.389], [2.792, 8.876, 12.499], [7.27, 7.156, 11.308], [1.88, 10.378, 6.825], [4.61, 7.125, 11.615], [0.224, 3.042, 13.616], [0.835, 6.198, 10.135], [4.791, 5.529, 8.042], [2.126, 6.184, 14.635], [5.63, 2.235, 12.569], [1.972, 9.331, 8.058], [1.638, 6.504, 7.104], [9.086, 6.295, 12.9], [9.917, 0.489, 12.949], [4.605, 2.801, 11.386], [9.27, 1.555, 6.775], [6.573, 7.714, 6.033], [9.914, 6.943, 10.472], [0.367, 1.914, 6.498], [4.869, 4.063, 5.847], [8.493, 4.816, 10.846], [4.868, 2.918, 8.181], [9.285, 6.987, 6.493], [3.149, 9.836, 9.05], [3.276, 3.328, 12.014], [9.59, 3.572, 8.82], [6.321, 9.27, 5.56], [6.613, 2.298, 13.915], [9.541, 9.507, 8.401], [1.991, 0.56, 11.198], [3.066, 2.214, 6.26], [2.079, 6.973, 10.763], [0.346, 6.641, 6.102], [4.889, 4.922, 19.303], [7.979, 4.436, 19.381], [3.291, 8.637, 19.407], [3.101, 0.737, 22.008], [6.684, 0.183, 19.85], [8.351, 9.829, 21.529], [4.823, 10.045, 19.39], [6.6, 7.424, 23.543], [10.163, 1.532, 18.135], [4.797, 0.888, 17.791], [10.14, 5.522, 19.72], [5.208, 10.352, 16.048], [10.1, 5.985, 22.019], [3.097, 4.611, 23.493], [8.354, 3.32, 23.116], [3.263, 9.455, 16.451], [4.852, 8.572, 23.114], [9.013, 10.442, 17.525], [1.352, 7.101, 21.727], [4.849, 1.856, 21.723], [4.851, 7.103, 21.725], [3.099, 9.861, 23.476], [5.29, 8.827, 17.809], [8.443, 9.761, 19.383], [10.062, 0.459, 19.927], [7.4, 6.494, 15.354], [8.142, 2.397, 13.363], [7.905, 8.032, 18.506], [10.099, 7.423, 23.542], [3.101, 5.984, 22.02], [3.173, 0.678, 19.875], [1.496, 4.563, 19.222], [0.643, 6.802, 14.577], [8.916, 2.89, 18.678], [6.6, 5.987, 22.017], [2.914, 1.776, 18.115], [10.105, 2.17, 23.536], [1.208, 2.613, 19.015], [8.351, 8.575, 23.114], [3.044, 6.759, 15.789], [8.356, 4.579, 21.536], [1.355, 1.855, 21.717], [1.346, 9.827, 21.529], [3.394, 3.695, 18.452], [6.603, 9.867, 23.486], [8.904, 8.752, 14.247], [4.856, 9.828, 21.53], [10.106, 4.613, 23.494], [1.372, 9.349, 19.464], [3.101, 2.167, 23.543], [6.563, 5.904, 19.982], [6.413, 8.857, 15.634], [4.846, 4.577, 21.537], [4.85, 3.32, 23.118], [9.342, 4.824, 15.289], [6.601, 4.614, 23.488], [3.364, 7.67, 17.534], [6.682, 7.366, 17.082], [9.823, 6.988, 18.265], [6.26, 3.561, 18.956], [8.349, 7.104, 21.725], [10.103, 0.736, 22.01], [6.601, 2.173, 23.539], [1.351, 8.571, 23.114], [6.601, 0.738, 22.011], [3.103, 7.421, 23.545], [10.1, 9.865, 23.485], [8.352, 1.855, 21.723], [2.599, 1.536, 16.155], [3.022, 5.78, 19.856], [1.354, 3.32, 23.115], [1.351, 4.576, 21.534], [0.349, 3.84, 15.601], [6.473, 0.802, 14.654], [9.94, 9.681, 15.783], [1.119, 10.123, 12.674], [5.93, 9.253, 12.47], [9.642, 7.759, 16.454], [4.195, 10.387, 12.46], [0.786, 4.755, 17.276], [1.95, 4.541, 14.719], [3.857, 0.149, 14.431], [1.38, 7.593, 18.137], [9.198, 6.958, 14.685], [1.721, 4.02, 12.672], [10.361, 2.172, 16.213], [1.352, 0.172, 18.003], [5.004, 6.292, 17.708], [7.497, 4.584, 15.926], [7.21, 9.598, 13.904], [10.058, 8.417, 19.672]]}, "structure_after_r2SCAN": {"cell_angstrom": [10.5, 10.5, 29.0], "elements": "O O Si O O O O O O Si Si O Si Si Si O O O Si O O O Si O O O Si Si O O Si O O O Si O Si O O Si O O O O O Si O Si O Si Si O O Si Si Si O O O O O Si O O O O Si Si O O O O Hf Hf O Hf O O Hf O Hf O O Hf Hf O Hf O Hf O O O O O O Hf O O O O O Hf O Hf O O Hf Hf O O Hf O O O O O O O O O Hf O O O O Hf O O Hf Hf Hf O O Hf O Hf Hf O O O O O Hf O Ta O Mg Mg O O Mg O O O O Ta Mg O O O Mg Mg O", "tags": "1000010001111101010001000001111010010001110111011001110010010001001010101112121211112221212222111111221111212121222121221211221211112222222211221111111111111111111", "positions_angstrom": [[5.26, 4.033, 10.411], [2.27, 1.735, 8.645], [4.449, 5.534, 6.447], [8.019, 7.15, 5.454], [8.524, 3.012, 6.679], [0.563, 4.686, 10.806], [5.318, 6.712, 5.706], [0.569, 9.319, 8.895], [6.514, 10.289, 7.945], [2.926, 0.792, 9.855], [2.907, 7.334, 11.949], [5.701, 8.694, 9.873], [9.636, 2.123, 12.838], [2.529, 0.079, 15.325], [6.81, 8.898, 8.762], [6.268, 3.4, 14.942], [5.598, 1.404, 6.082], [8.316, 9.076, 9.393], [6.651, 0.181, 6.347], [6.735, 7.722, 7.652], [9.37, 0.597, 8.098], [8.117, 5.688, 17.526], [8.494, 4.187, 7.792], [1.124, 5.967, 8.57], [9.398, 8.479, 7.145], [2.342, 7.92, 7.424], [1.857, 1.486, 7.057], [9.687, 3.788, 10.421], [4.37, 1.386, 10.44], [2.604, 6.115, 13.009], [8.519, 6.26, 11.252], [7.057, 4.287, 8.492], [1.159, 10.045, 14.746], [2.818, 5.676, 6.353], [5.484, 4.293, 8.837], [9.772, 2.424, 11.22], [4.62, 2.615, 6.58], [8.17, 0.663, 5.91], [8.886, 5.684, 7.375], [5.776, 7.954, 11.302], [2.662, 8.775, 12.564], [7.091, 7.0, 11.208], [1.88, 10.378, 6.825], [4.423, 7.081, 11.447], [0.199, 3.215, 13.519], [0.692, 6.185, 10.087], [4.791, 5.529, 8.042], [2.126, 6.137, 14.58], [5.664, 2.31, 12.474], [1.972, 9.331, 8.058], [1.638, 6.504, 7.104], [9.069, 6.352, 12.743], [9.959, 0.595, 13.069], [4.613, 2.809, 11.32], [9.27, 1.555, 6.775], [6.573, 7.714, 6.033], [9.704, 6.832, 10.254], [0.367, 1.914, 6.498], [4.869, 4.063, 5.847], [8.413, 4.689, 10.88], [4.868, 2.918, 8.181], [9.285, 6.987, 6.493], [3.149, 9.836, 9.05], [3.236, 3.259, 11.906], [9.59, 3.572, 8.82], [6.321, 9.27, 5.56], [6.602, 2.337, 13.822], [9.541, 9.507, 8.401], [2.19, 0.484, 11.253], [3.066, 2.214, 6.26], [1.831, 7.054, 10.774], [0.346, 6.641, 6.102], [4.89, 4.98, 19.093], [7.988, 4.53, 19.189], [3.278, 8.74, 19.237], [3.101, 0.808, 21.806], [6.69, 0.251, 19.655], [8.351, 9.9, 21.327], [4.826, 10.13, 19.199], [6.6, 7.495, 23.34], [10.146, 1.61, 17.955], [4.803, 0.964, 17.606], [10.118, 5.624, 19.581], [5.219, 10.408, 15.894], [10.1, 6.056, 21.817], [3.097, 4.682, 23.291], [8.354, 3.391, 22.913], [3.289, 9.503, 16.35], [4.852, 8.643, 22.911], [8.99, 10.534, 17.32], [1.352, 7.172, 21.525], [4.849, 1.927, 21.52], [4.851, 7.174, 21.522], [3.099, 9.932, 23.274], [5.311, 8.873, 17.674], [8.448, 9.819, 19.182], [10.078, 0.519, 19.726], [7.322, 6.533, 15.172], [8.14, 2.499, 13.313], [7.919, 8.092, 18.349], [10.099, 7.494, 23.34], [3.101, 6.055, 21.817], [3.179, 0.784, 19.678], [1.476, 4.649, 19.059], [0.577, 6.59, 14.562], [8.92, 2.935, 18.609], [6.6, 6.058, 21.814], [2.918, 1.862, 17.918], [10.105, 2.242, 23.334], [1.2, 2.716, 18.78], [8.351, 8.646, 22.912], [3.055, 6.862, 15.622], [8.356, 4.65, 21.334], [1.355, 1.926, 21.515], [1.346, 9.898, 21.327], [3.372, 3.786, 18.266], [6.603, 9.938, 23.283], [8.867, 8.746, 14.01], [4.856, 9.899, 21.328], [10.106, 4.684, 23.291], [1.358, 9.444, 19.258], [3.101, 2.238, 23.34], [6.55, 5.974, 19.787], [6.435, 8.919, 15.505], [4.846, 4.648, 21.334], [4.85, 3.391, 22.915], [9.185, 4.85, 15.138], [6.601, 4.685, 23.285], [3.383, 7.716, 17.408], [6.702, 7.435, 16.935], [9.88, 7.036, 18.048], [6.279, 3.68, 18.642], [8.349, 7.175, 21.523], [10.103, 0.807, 21.807], [6.601, 2.244, 23.336], [1.351, 8.642, 22.911], [6.601, 0.809, 21.808], [3.103, 7.492, 23.343], [10.1, 9.936, 23.282], [8.352, 1.926, 21.52], [2.613, 1.575, 15.973], [3.019, 5.892, 19.634], [1.354, 3.39, 22.913], [1.351, 4.646, 21.332], [0.283, 4.014, 15.474], [6.489, 0.811, 14.494], [9.839, 9.774, 15.52], [1.088, 10.122, 12.665], [5.782, 9.133, 12.406], [9.548, 7.855, 16.259], [4.012, 10.288, 12.355], [0.642, 5.011, 17.174], [2.046, 4.499, 14.761], [3.84, 0.144, 14.296], [1.385, 7.702, 17.925], [9.123, 6.953, 14.548], [1.778, 4.087, 12.625], [10.365, 2.344, 16.075], [1.354, 0.276, 17.808], [5.024, 6.342, 17.517], [7.37, 4.623, 15.827], [7.14, 9.564, 13.732], [10.071, 8.486, 19.453]]}, "run_times": ["melt and quench of 2 cells with the learned potential PET-MAD, 64 runs (163 atoms): 2,509 to 5,820 s each on 4 vCPUs (AMD EPYC, Intel Xeon).", "r²SCAN relaxation, 128 runs (163 atoms): 96 to 949 s each on 16 vCPUs (AMD EPYC, Intel Xeon).", "HSE06 single point, 4 runs (163 atoms): 372 to 1,101 s each on 16 vCPUs (AMD EPYC, Intel Xeon)."]}